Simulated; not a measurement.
{"material": "amorphous Nb₀.₇Ti₀.₃O₂.₃₅ on InGaAs₂", "family": "amorphous insulators on silicon, germanium and other cubic channels", "design": {"channel": "InGaAs2", "host": "Nb", "guest": "Ti", "share": 0.3, "nitrogen": 0}, "what": "one periodic stack of amorphous Nb₀.₇Ti₀.₃O₂.₃₅ and InGaAs₂(001), with two interfaces", "formula": "Ga24In24Nb28Ti12As40O106", "method": "A stack is periodic, with two abrupt interfaces on InGaAs₂(001), and has no native oxide, interlayer, hydrogen or fixed charge. Both of the channel's faces end in Ga and In. The insulator has just enough extra anions to take the electrons of the faces' cut bonds. The channel is an unstrained, ordered cell of eight atoms, and not a random alloy. The insulator was melted and quenched between the faces by the learned potential PET-MAD, with every mass set to 25 u, under restraints that keep the channel whole, its back bonds free of anions, the anions apart and the film unpolarised. Then r²SCAN relaxed it for up to about eight steps at one k-point, with the channel's inner planes held, and lined up the two sides by the potentials at their atoms. The insulator's edges are medians over 6 cells of the glass alone, which PET-MAD quenched and r²SCAN relaxed. They are from PBE0 with 1/ε∞ of exact exchange, in one snapshot of PET-MAD's zero-point and 300 K vibrations. The channel's edges are HSE06's at r²SCAN's lattice, with the valence edge raised as spin–orbit coupling raises r²SCAN's. The code is our DFT code, but for the channel's lattice and spin–orbit shift and the glass's ε∞, which are VASP's.", "check_against_measurements": {"summary": "This method failed its check, against internal photoemission from one group on 12 channels and photoemission from seven groups on silicon. Between channels, a change in the insulator's conduction edge over the channel's valence edge was 0.68 eV off (root mean square), where 0.5 was allowed and predicting no change gives 0.70. A change of insulator was 0.69 eV off for electrons, against 0.64, and 0.87 for holes, against 0.92. Without silica, both were about twice as far off as predicting no change. Against internal photoemission, the conduction edges of insulators other than silica lay 0.5 eV too low on silicon, on average, and 0.5 eV too high on germanium. Barriers for holes were 0.7 eV too high on average, and Al₂O₃'s and HfO₂'s on silicon 0.9 to 2.3 eV too high. Nine of the alloy channels weren't compared, SiGe among them. The channel's gap, which the barrier for electrons subtracts, is unchecked, as are the density, the permittivity and the bonds.", "properties": {}}, "caveats": ["The potential feels no long-range field, and it sets where the ions near the interface end up, and so the interface's dipole. Melting eight pairs again in r²SCAN moved their mean barriers by up to 0.7 eV, and the standard errors leave that out.", "A stack has a gap if r²SCAN gives it over 0.3 eV at its one k-point. The others are averaged in, and the mean is unsound if they are the majority.", "By our own rule, a cell is partly crystallised if its cations' strongest Bragg peak is over half a perfect crystal's. Glassy ones have 0.15 to 0.4 of it, and some lie between.", "The hybrid's gaps of these glasses can miss those of real films by about 2 eV either way. Silica's is 9.9 eV against a measured 8.9 (Afanas'ev and Stesmans, 2000)."], "this_stack": {"electron_barrier_ev": 1.394, "hole_barrier_ev": 3.398, "r2scan_gap_at_one_k_point_ev": 1.326}, "mean_of_all_stacks": {"electron_barrier_ev": 1.396, "hole_barrier_ev": 3.396, "percent_with_a_gap": 100.0}, "partly_crystallised": false, "strongest_bragg_peak_of_the_cations": 0.214, "mean_atom_of_the_channel_faces": {"bonds_to_insulator_anions": 2.125, "bonds_to_insulator_cations": 0.062, "bonds_along_the_face": 0.0, "share_with_under_four_bonds": 0.0}, "largest_force_left_ev_angstrom": 0.148, "quench_ps": 14.1, "structure_from_learned_potential": {"lattice_angstrom": [[11.782, 0.0, 0.0], [0.0, 11.782, 0.0], [0.0, 0.0, 36.859]], "sites_fractional": [["Ga", 0.9834, 0.004, 0.395], ["In", 0.2671, 0.2607, 0.4028], ["Ga", 0.0242, 0.4897, 0.3958], ["In", 0.2079, 0.7228, 0.3901], ["Ga", 0.4928, 0.9879, 0.3986], ["In", 0.7983, 0.3081, 0.4013], ["Ga", 0.478, 0.4981, 0.3906], ["In", 0.818, 0.7617, 0.4116], ["As", 0.1233, 0.3559, 0.3569], ["As", 0.3939, 0.132, 0.3611], ["As", 0.1042, 0.8804, 0.3562], ["As", 0.3769, 0.6346, 0.3525], ["As", 0.6194, 0.3787, 0.3603], ["As", 0.871, 0.1374, 0.3598], ["As", 0.6247, 0.8598, 0.3656], ["As", 0.8996, 0.6282, 0.3609], ["Ga", 0.9971, 0.2444, 0.3186], ["In", 0.2557, 0.0059, 0.3212], ["Ga", 0.9975, 0.7497, 0.3175], ["In", 0.246, 0.4941, 0.3182], ["Ga", 0.5042, 0.2535, 0.3196], ["In", 0.7386, 0.9945, 0.3221], ["Ga", 0.5084, 0.7586, 0.3196], ["In", 0.7534, 0.5085, 0.3208], ["As", 0.1151, 0.125, 0.2797], ["As", 0.385, 0.375, 0.2797], ["As", 0.1151, 0.625, 0.2797], ["As", 0.385, 0.875, 0.2797], ["As", 0.6151, 0.125, 0.2797], ["As", 0.885, 0.375, 0.2797], ["As", 0.6151, 0.625, 0.2797], ["As", 0.885, 0.875, 0.2797], ["Ga", 0.0, 0.0, 0.2397], ["In", 0.25, 0.25, 0.2397], ["Ga", 0.0, 0.5, 0.2397], ["In", 0.25, 0.75, 0.2397], ["Ga", 0.5, 0.0, 0.2397], ["In", 0.75, 0.25, 0.2397], ["Ga", 0.5, 0.5, 0.2397], ["In", 0.75, 0.75, 0.2397], ["As", 0.1151, 0.375, 0.1998], ["As", 0.385, 0.125, 0.1998], ["As", 0.1151, 0.875, 0.1998], ["As", 0.385, 0.625, 0.1998], ["As", 0.6151, 0.375, 0.1998], ["As", 0.885, 0.125, 0.1998], ["As", 0.6151, 0.875, 0.1998], ["As", 0.885, 0.625, 0.1998], ["Ga", 0.0, 0.25, 0.1598], ["In", 0.25, 0.0, 0.1598], ["Ga", 0.0, 0.75, 0.1598], ["In", 0.25, 0.5, 0.1598], ["Ga", 0.5, 0.25, 0.1598], ["In", 0.75, 0.0, 0.1598], ["Ga", 0.5, 0.75, 0.1598], ["In", 0.75, 0.5, 0.1598], ["As", 0.1151, 0.125, 0.1199], ["As", 0.385, 0.375, 0.1199], ["As", 0.1151, 0.625, 0.1199], ["As", 0.385, 0.875, 0.1199], ["As", 0.6151, 0.125, 0.1199], ["As", 0.885, 0.375, 0.1199], ["As", 0.6151, 0.625, 0.1199], ["As", 0.885, 0.875, 0.1199], ["Ga", 0.9961, 0.0081, 0.0804], ["In", 0.245, 0.2593, 0.0767], ["Ga", 0.9983, 0.5049, 0.0788], ["In", 0.2437, 0.7536, 0.0813], ["Ga", 0.499, 0.007, 0.0798], ["In", 0.7474, 0.2545, 0.078], ["Ga", 0.4964, 0.4949, 0.0793], ["In", 0.7539, 0.7469, 0.0818], ["As", 0.115, 0.3964, 0.0359], ["As", 0.3946, 0.1373, 0.0361], ["As", 0.1131, 0.8854, 0.0425], ["As", 0.3731, 0.6243, 0.0427], ["As", 0.6137, 0.3813, 0.0369], ["As", 0.8844, 0.1254, 0.0373], ["As", 0.6275, 0.883, 0.0454], ["As", 0.8845, 0.6368, 0.0367], ["Ga", 0.9688, 0.2846, 0.0022], ["In", 0.2731, 0.9825, 0.0056], ["Ga", 0.9988, 0.7786, 0.9992], ["In", 0.2564, 0.5281, 0.9888], ["Ga", 0.5556, 0.2095, 0.9943], ["In", 0.7657, 0.9791, 0.9977], ["Ga", 0.4962, 0.7639, 0.0135], ["In", 0.7133, 0.5522, 0.0005], ["O", 0.8587, 0.8984, 0.5809], ["Nb", 0.3287, 0.7879, 0.5627], ["O", 0.682, 0.7054, 0.4414], ["Nb", 0.8415, 0.8439, 0.9192], ["O", 0.4492, 0.6893, 0.7197], ["O", 0.4047, 0.8622, 0.9882], ["Ti", 0.5869, 0.9995, 0.9285], ["Nb", 0.9256, 0.7458, 0.5564], ["O", 0.6314, 0.6597, 0.8274], ["O", 0.6258, 0.5243, 0.4911], ["O", 0.8286, 0.5877, 0.7819], ["O", 0.9875, 0.7737, 0.9125], ["O", 0.6407, 0.0702, 0.8886], ["O", 0.6939, 0.3499, 0.4445], ["O", 0.5427, 0.8779, 0.8247], ["O", 0.0632, 0.5919, 0.7997], ["O", 0.9698, 0.8122, 0.7844], ["O", 0.975, 0.1812, 0.7036], ["O", 0.6938, 0.4993, 0.9468], ["Nb", 0.7566, 0.5933, 0.903], ["O", 0.2901, 0.6984, 0.6582], ["O", 0.4365, 0.0331, 0.9388], ["O", 0.8284, 0.2287, 0.9143], ["O", 0.9028, 0.3939, 0.8232], ["O", 0.0489, 0.2915, 0.9599], ["O", 0.0995, 0.0869, 0.4176], ["O", 0.178, 0.5014, 0.9388], ["O", 0.9281, 0.4401, 0.5896], ["O", 0.8294, 0.3431, 0.9831], ["O", 0.1561, 0.5636, 0.413], ["Ti", 0.0624, 0.4046, 0.9284], ["O", 0.4802, 0.1239, 0.5653], ["Nb", 0.7134, 0.3811, 0.4926], ["Nb", 0.8477, 0.7241, 0.7592], ["O", 0.634, 0.2635, 0.511], ["O", 0.5957, 0.7184, 0.5151], ["O", 0.989, 0.6895, 0.7304], ["O", 0.9139, 0.5788, 0.6597], ["O", 0.9882, 0.0327, 0.4828], ["O", 0.3527, 0.4201, 0.4143], ["O", 0.2126, 0.8116, 0.5961], ["O", 0.2878, 0.8846, 0.8855], ["O", 0.7667, 0.6887, 0.5667], ["Nb", 0.1529, 0.6961, 0.6294], ["O", 0.1023, 0.6893, 0.9733], ["O", 0.4768, 0.8153, 0.5824], ["O", 0.903, 0.8721, 0.9729], ["Ti", 0.1837, 0.3273, 0.5095], ["Nb", 0.3246, 0.8542, 0.4635], ["O", 0.9499, 0.6016, 0.5327], ["Nb", 0.2688, 0.753, 0.8609], ["O", 0.5813, 0.0592, 0.4343], ["O", 0.9439, 0.7256, 0.4549], ["O", 0.0751, 0.3933, 0.5338], ["O", 0.4638, 0.1512, 0.4905], ["Nb", 0.656, 0.6017, 0.5419], ["O", 0.8469, 0.9647, 0.8865], ["Nb", 0.9418, 0.22, 0.6601], ["O", 0.1725, 0.6598, 0.8861], ["Nb", 0.3666, 0.1028, 0.5273], ["Nb", 0.1449, 0.084, 0.4658], ["O", 0.135, 0.8968, 0.4581], ["O", 0.4706, 0.8036, 0.4656], ["Ti", 0.9853, 0.4427, 0.6338], ["O", 0.3536, 0.9644, 0.5578], ["O", 0.5759, 0.668, 0.9819], ["Ti", 0.7758, 0.9664, 0.5414], ["O", 0.7885, 0.7329, 0.7126], ["O", 0.7827, 0.4238, 0.8934], ["Nb", 0.623, 0.1167, 0.479], ["O", 0.0617, 0.3049, 0.638], ["O", 0.3104, 0.6267, 0.5683], ["O", 0.8674, 0.0851, 0.6349], ["O", 0.2708, 0.71, 0.4441], ["O", 0.8383, 0.866, 0.5112], ["Nb", 0.3646, 0.8881, 0.9349], ["O", 0.5881, 0.6143, 0.8989], ["Ti", 0.3828, 0.5194, 0.5408], ["Nb", 0.786, 0.9549, 0.628], ["O", 0.0647, 0.2159, 0.4904], ["O", 0.7336, 0.7666, 0.8837], ["O", 0.8996, 0.9163, 0.4261], ["Ti", 0.4899, 0.6125, 0.9423], ["O", 0.572, 0.9655, 0.7422], ["O", 0.504, 0.1401, 0.6954], ["Nb", 0.9218, 0.7137, 0.6805], ["O", 0.0376, 0.8094, 0.5243], ["O", 0.4653, 0.9988, 0.6358], ["O", 0.9231, 0.152, 0.8531], ["O", 0.4126, 0.4997, 0.9601], ["Nb", 0.577, 0.7458, 0.8604], ["O", 0.213, 0.7433, 0.7404], ["Nb", 0.2972, 0.5382, 0.448], ["O", 0.8039, 0.6812, 0.9406], ["Ti", 0.9304, 0.4532, 0.5409], ["O", 0.967, 0.5305, 0.9276], ["O", 0.6657, 0.9758, 0.5872], ["O", 0.7325, 0.2411, 0.85], ["O", 0.3792, 0.7165, 0.9339], ["O", 0.4136, 0.6978, 0.8552], ["O", 0.7849, 0.1497, 0.467], ["O", 0.7149, 0.9144, 0.946], ["Nb", 0.5242, 0.9994, 0.6895], ["O", 0.7365, 0.822, 0.7801], ["Nb", 0.888, 0.3005, 0.8663], ["O", 0.6708, 0.9698, 0.6637], ["O", 0.3751, 0.5698, 0.494], ["O", 0.7648, 0.4749, 0.5378], ["O", 0.3583, 0.934, 0.4199], ["Nb", 0.1034, 0.7277, 0.7776], ["O", 0.8722, 0.3328, 0.5042], ["O", 0.2958, 0.796, 0.5142], ["O", 0.529, 0.5313, 0.5625], ["O", 0.1181, 0.5442, 0.6296], ["O", 0.9187, 0.4141, 0.4211], ["O", 0.5265, 0.8683, 0.9076], ["O", 0.6265, 0.0803, 0.9779], ["Nb", 0.6311, 0.9324, 0.7876], ["O", 0.2416, 0.189, 0.5334], ["O", 0.8569, 0.8324, 0.6509], ["O", 0.1998, 0.7843, 0.8146], ["O", 0.384, 0.9123, 0.6985], ["O", 0.4712, 0.5827, 0.4333], ["Ti", 0.0709, 0.6488, 0.9266], ["O", 0.869, 0.36, 0.6598], ["O", 0.0337, 0.3479, 0.8834], ["O", 0.0729, 0.7657, 0.6669], ["Nb", 0.7664, 0.0907, 0.8574], ["Nb", 0.9872, 0.8558, 0.4767], ["O", 0.245, 0.209, 0.4557], ["O", 0.2066, 0.4372, 0.4722], ["Nb", 0.3332, 0.7614, 0.7042], ["Ti", 0.9062, 0.1686, 0.4975], ["O", 0.8667, 0.6001, 0.8609], ["Ti", 0.9203, 0.5417, 0.8203], ["O", 0.2281, 0.9419, 0.9529], ["O", 0.2852, 0.0072, 0.4889], ["Nb", 0.7425, 0.3363, 0.9404], ["O", 0.6418, 0.0024, 0.5117], ["O", 0.7232, 0.0409, 0.8098], ["O", 0.8489, 0.1011, 0.5378], ["Ti", 0.5648, 0.6683, 0.4662], ["Nb", 0.4994, 0.9798, 0.589], ["O", 0.5989, 0.2832, 0.9511], ["O", 0.3094, 0.391, 0.5362], ["O", 0.009, 0.7185, 0.5966]]}, "structure_after_r2scan": {"lattice_angstrom": [[11.782, 0.0, 0.0], [0.0, 11.782, 0.0], [0.0, 0.0, 36.859]], "sites_fractional": [["Ga", 0.9834, 0.9973, 0.3955], ["In", 0.262, 0.2548, 0.4054], ["Ga", 0.0242, 0.4871, 0.3957], ["In", 0.2081, 0.7184, 0.3915], ["Ga", 0.4918, 0.9818, 0.4001], ["In", 0.8, 0.3077, 0.4002], ["Ga", 0.474, 0.4939, 0.3927], ["In", 0.812, 0.7582, 0.4106], ["As", 0.1253, 0.3529, 0.3575], ["As", 0.3942, 0.1301, 0.3632], ["As", 0.1061, 0.8763, 0.3569], ["As", 0.3783, 0.6331, 0.3543], ["As", 0.6174, 0.3763, 0.3617], ["As", 0.8736, 0.1345, 0.3604], ["As", 0.6245, 0.8565, 0.366], ["As", 0.9, 0.6262, 0.3606], ["Ga", 0.9974, 0.244, 0.3188], ["In", 0.2563, 0.006, 0.3217], ["Ga", 0.9976, 0.7489, 0.3175], ["In", 0.247, 0.4941, 0.3187], ["Ga", 0.5031, 0.2519, 0.3201], ["In", 0.739, 0.9941, 0.3225], ["Ga", 0.5075, 0.7564, 0.3196], ["In", 0.7514, 0.5061, 0.3212], ["As", 0.1151, 0.125, 0.2797], ["As", 0.385, 0.375, 0.2797], ["As", 0.1151, 0.625, 0.2797], ["As", 0.385, 0.875, 0.2797], ["As", 0.6151, 0.125, 0.2797], ["As", 0.885, 0.375, 0.2797], ["As", 0.6151, 0.625, 0.2797], ["As", 0.885, 0.875, 0.2797], ["Ga", 0.0, 0.0, 0.2397], ["In", 0.25, 0.25, 0.2397], ["Ga", 0.0, 0.5, 0.2397], ["In", 0.25, 0.75, 0.2397], ["Ga", 0.5, 0.0, 0.2397], ["In", 0.75, 0.25, 0.2397], ["Ga", 0.5, 0.5, 0.2397], ["In", 0.75, 0.75, 0.2397], ["As", 0.1151, 0.375, 0.1998], ["As", 0.385, 0.125, 0.1998], ["As", 0.1151, 0.875, 0.1998], ["As", 0.385, 0.625, 0.1998], ["As", 0.6151, 0.375, 0.1998], ["As", 0.885, 0.125, 0.1998], ["As", 0.6151, 0.875, 0.1998], ["As", 0.885, 0.625, 0.1998], ["Ga", 0.0, 0.25, 0.1598], ["In", 0.25, 0.0, 0.1598], ["Ga", 0.0, 0.75, 0.1598], ["In", 0.25, 0.5, 0.1598], ["Ga", 0.5, 0.25, 0.1598], ["In", 0.75, 0.0, 0.1598], ["Ga", 0.5, 0.75, 0.1598], ["In", 0.75, 0.5, 0.1598], ["As", 0.1151, 0.125, 0.1199], ["As", 0.385, 0.375, 0.1199], ["As", 0.1151, 0.625, 0.1199], ["As", 0.385, 0.875, 0.1199], ["As", 0.6151, 0.125, 0.1199], ["As", 0.885, 0.375, 0.1199], ["As", 0.6151, 0.625, 0.1199], ["As", 0.885, 0.875, 0.1199], ["Ga", 0.9999, 0.0025, 0.0808], ["In", 0.2484, 0.2545, 0.0768], ["Ga", 0.0007, 0.5021, 0.0787], ["In", 0.247, 0.7497, 0.081], ["Ga", 0.5011, 0.003, 0.0797], ["In", 0.7502, 0.2511, 0.0781], ["Ga", 0.5002, 0.491, 0.0796], ["In", 0.757, 0.7436, 0.0815], ["As", 0.1157, 0.3878, 0.0359], ["As", 0.3963, 0.1301, 0.0349], ["As", 0.1156, 0.8803, 0.0418], ["As", 0.3728, 0.6132, 0.043], ["As", 0.613, 0.3723, 0.0366], ["As", 0.8847, 0.1143, 0.0385], ["As", 0.625, 0.8749, 0.0448], ["As", 0.8872, 0.6304, 0.0366], ["Ga", 0.9706, 0.2688, 0.0031], ["In", 0.2767, 0.9728, 0.0038], ["Ga", 0.0003, 0.7714, 0.999], ["In", 0.2598, 0.5111, 0.9892], ["Ga", 0.5552, 0.2004, 0.9931], ["In", 0.7659, 0.9693, 0.998], ["Ga", 0.497, 0.749, 0.0138], ["In", 0.715, 0.5418, 0.0014], ["O", 0.8686, 0.8687, 0.5809], ["Nb", 0.3201, 0.7862, 0.5651], ["O", 0.6781, 0.6926, 0.4404], ["Nb", 0.8409, 0.833, 0.9202], ["O", 0.4623, 0.6339, 0.7136], ["O", 0.4007, 0.8427, 0.9884], ["Ti", 0.5853, 0.9831, 0.9299], ["Nb", 0.9313, 0.7192, 0.5561], ["O", 0.6437, 0.6245, 0.8305], ["O", 0.6206, 0.5111, 0.493], ["O", 0.8357, 0.5803, 0.7825], ["O", 0.9852, 0.7595, 0.9119], ["O", 0.6272, 0.062, 0.8898], ["O", 0.7063, 0.3417, 0.4464], ["O", 0.5589, 0.8424, 0.8251], ["O", 0.0703, 0.5669, 0.8002], ["O", 0.0016, 0.7939, 0.7794], ["O", 0.067, 0.1253, 0.6907], ["O", 0.7164, 0.4776, 0.9489], ["Nb", 0.773, 0.5736, 0.9068], ["O", 0.3045, 0.655, 0.6533], ["O", 0.437, 0.0147, 0.9419], ["O", 0.8143, 0.1975, 0.911], ["O", 0.906, 0.376, 0.8202], ["O", 0.0462, 0.2822, 0.9599], ["O", 0.0978, 0.0802, 0.4196], ["O", 0.1771, 0.4887, 0.9394], ["O", 0.9179, 0.4098, 0.5912], ["O", 0.8271, 0.3073, 0.9827], ["O", 0.155, 0.5596, 0.4151], ["Ti", 0.0607, 0.3948, 0.9287], ["O", 0.4868, 0.1043, 0.5672], ["Nb", 0.7072, 0.3663, 0.4947], ["Nb", 0.8681, 0.7121, 0.7584], ["O", 0.6254, 0.2458, 0.5104], ["O", 0.6086, 0.709, 0.5155], ["O", 0.0051, 0.6515, 0.73], ["O", 0.9269, 0.535, 0.6608], ["O", 0.9884, 0.0169, 0.4851], ["O", 0.3499, 0.4131, 0.4161], ["O", 0.2099, 0.8056, 0.6002], ["O", 0.2959, 0.86, 0.8842], ["O", 0.7685, 0.6689, 0.5676], ["Nb", 0.1749, 0.6512, 0.6221], ["O", 0.1029, 0.6824, 0.9729], ["O", 0.4747, 0.7974, 0.5807], ["O", 0.9057, 0.8657, 0.9723], ["Ti", 0.1814, 0.3142, 0.5099], ["Nb", 0.3238, 0.8454, 0.4659], ["O", 0.9405, 0.577, 0.5307], ["Nb", 0.2795, 0.7257, 0.8612], ["O", 0.5833, 0.0402, 0.4375], ["O", 0.9404, 0.7144, 0.4531], ["O", 0.0712, 0.3795, 0.5345], ["O", 0.4616, 0.1264, 0.4931], ["Nb", 0.6519, 0.5881, 0.5435], ["O", 0.8401, 0.9546, 0.8888], ["Nb", 0.9882, 0.1703, 0.6545], ["O", 0.1735, 0.642, 0.8859], ["Nb", 0.3643, 0.0899, 0.5308], ["Nb", 0.1417, 0.0721, 0.4676], ["O", 0.1339, 0.8856, 0.4584], ["O", 0.4684, 0.7923, 0.4696], ["Ti", 0.9997, 0.4006, 0.6315], ["O", 0.3485, 0.9545, 0.5619], ["O", 0.5759, 0.6516, 0.9819], ["Ti", 0.7794, 0.9439, 0.5433], ["O", 0.81, 0.7156, 0.7125], ["O", 0.7937, 0.401, 0.8951], ["Nb", 0.6226, 0.0942, 0.4825], ["O", 0.0767, 0.2633, 0.6234], ["O", 0.2855, 0.6187, 0.5747], ["O", 0.8879, 0.0422, 0.6373], ["O", 0.2709, 0.7043, 0.4455], ["O", 0.8391, 0.851, 0.5105], ["Nb", 0.3659, 0.8685, 0.9349], ["O", 0.6002, 0.591, 0.9028], ["Ti", 0.3671, 0.5165, 0.5441], ["Nb", 0.801, 0.915, 0.6297], ["O", 0.0611, 0.2005, 0.4935], ["O", 0.7413, 0.7448, 0.8848], ["O", 0.8996, 0.9092, 0.4268], ["Ti", 0.4897, 0.5956, 0.9427], ["O", 0.5879, 0.9306, 0.7435], ["O", 0.5118, 0.0997, 0.6975], ["Nb", 0.945, 0.6715, 0.6798], ["O", 0.0369, 0.7842, 0.5228], ["O", 0.4813, 0.9724, 0.6362], ["O", 0.9201, 0.1404, 0.8531], ["O", 0.4157, 0.4809, 0.9608], ["Nb", 0.5874, 0.7148, 0.8618], ["O", 0.2337, 0.6961, 0.7382], ["Nb", 0.2921, 0.5307, 0.4497], ["O", 0.8057, 0.6685, 0.9441], ["Ti", 0.9237, 0.4293, 0.5424], ["O", 0.9644, 0.5218, 0.9284], ["O", 0.676, 0.9448, 0.59], ["O", 0.73, 0.236, 0.8485], ["O", 0.3768, 0.6967, 0.934], ["O", 0.4239, 0.6663, 0.8581], ["O", 0.7832, 0.1291, 0.4715], ["O", 0.7107, 0.8949, 0.9478], ["Nb", 0.5395, 0.9602, 0.6914], ["O", 0.7689, 0.8168, 0.7828], ["Nb", 0.891, 0.29, 0.8639], ["O", 0.6846, 0.9323, 0.6649], ["O", 0.3619, 0.5661, 0.4977], ["O", 0.7557, 0.4564, 0.54], ["O", 0.3601, 0.9275, 0.4233], ["Nb", 0.1242, 0.6941, 0.7757], ["O", 0.8654, 0.3117, 0.5081], ["O", 0.2874, 0.7869, 0.5168], ["O", 0.5152, 0.5314, 0.5632], ["O", 0.1273, 0.5016, 0.6259], ["O", 0.9208, 0.4102, 0.4212], ["O", 0.5269, 0.8505, 0.9091], ["O", 0.6323, 0.0737, 0.9768], ["Nb", 0.646, 0.9099, 0.79], ["O", 0.2437, 0.1819, 0.5365], ["O", 0.8725, 0.7905, 0.6497], ["O", 0.2204, 0.7482, 0.8132], ["O", 0.4056, 0.862, 0.6967], ["O", 0.4656, 0.5735, 0.4368], ["Ti", 0.0724, 0.6398, 0.9269], ["O", 0.9179, 0.3083, 0.6654], ["O", 0.0327, 0.3373, 0.8835], ["O", 0.0905, 0.7121, 0.663], ["Nb", 0.7579, 0.0897, 0.8618], ["Nb", 0.9852, 0.8412, 0.476], ["O", 0.24, 0.2029, 0.4593], ["O", 0.2036, 0.4264, 0.4734], ["Nb", 0.3487, 0.7124, 0.7002], ["Ti", 0.9049, 0.1492, 0.5014], ["O", 0.8776, 0.5778, 0.862], ["Ti", 0.9256, 0.5254, 0.8199], ["O", 0.2292, 0.9263, 0.9512], ["O", 0.2782, 0.9971, 0.4925], ["Nb", 0.7433, 0.3103, 0.9401], ["O", 0.6404, 0.9817, 0.5167], ["O", 0.7136, 0.0293, 0.8143], ["O", 0.8539, 0.0788, 0.5422], ["Ti", 0.5661, 0.6581, 0.4678], ["Nb", 0.51, 0.9594, 0.5893], ["O", 0.5938, 0.2754, 0.9499], ["O", 0.3051, 0.3844, 0.5375], ["O", 0.0236, 0.6802, 0.5931]]}, "definitions": "The barrier for holes is the channel's valence edge less the insulator's, and that for electrons is the insulator's conduction edge less the channel's. By our own rule, the glass's valence edge passes over one filled level for every 20 anions, which in oxides usually puts it 0.2 to 0.7 eV under the highest, and with nitrogen can put it further. Its conduction edge passes over up to as many empty levels that are spread over fewer than ten atoms.", "run_times": ["r²SCAN and HSE06 on the channel's crystal in our DFT code (8 atoms): 279 s on 16 vCPUs (AMD EPYC).", "melt, quench and vibrations of the glass with PET-MAD, 6 runs (104 atoms): 1,770 to 3,631 s each on 4 vCPUs (AMD EPYC).", "r²SCAN relaxation of the glass in our DFT code, 6 runs (104 atoms): 393 to 1,127 s each on 16 vCPUs (AMD EPYC, Intel Xeon).", "levels of the glass in our DFT code, once with HSE06 and twice with dielectric-dependent PBE0, 6 runs (104 atoms): 400 to 1,163 s each on 16 vCPUs (AMD EPYC, Intel Xeon).", "melt and quench of the insulator on the channel with PET-MAD, 10 runs (234 atoms): 560 to 1,214 s each on 16 vCPUs (AMD EPYC, Intel Xeon).", "r²SCAN relaxation of the stack in our DFT code, 10 runs (234 atoms): 339 to 1,040 s each on 16 vCPUs (AMD EPYC, Intel Xeon)."]}